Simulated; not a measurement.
{"formula": "AuGeTe", "space_group": "Pca2_1", "property": "orbital make-up of the electronic states", "method": {"name": "r²SCAN, with Löwdin's projections of the states", "program": "our DFT code", "known_error": "In our tests on 61 crystals, our DFT code and VASP agreed within 0.05 eV on a centre and 1 point on a share nine times in ten, but another choice of orbitals often changes a share by 10 to 60% of itself, and typically moves a centre by 0.1 eV, or by 0.3 for an early metal's d and 0.7 for a metal's p."}, "notes": ["Our DFT code projects the states on free atoms' orbitals, made orthogonal by Löwdin's method, and our own script averages over energy, so counts and shares are approximate.", "A shell's centre is the mean energy of the middle 80% of its filled states, over all its element's atoms, and its marks are the means around their 10% and 90% points. Its count includes its share of the bonds, so a formally empty shell has one too.", "Energies are from the Fermi level, and states are counted down to −12 eV, or −17 for Ge 4s, Ge 4p, Te 5s and Te 5p. A shell may have gaps between its marks, so its centre is a mean and needn't be a level. Weight in a distant band can pull a mark far out, and the centre too.", "Densities of states are of both spins, and are converged to about 5%, except beside narrow peaks and in dips. Those at the Fermi level are averaged over about 0.1 eV, so beside a steep edge they take in its tail.", "The rest of the states lies in shells that aren't named, such as most elements' outer s, or in no orbital, as between the atoms. Most metals' empty p shells aren't projected on, so their neighbours' counts and shares take in part of that weight.", "These states are calculated without spin–orbit coupling, which would split Au 5d and Te 5p."], "caution": "The crystal's structure or ground state is in some doubt; see the notes after the results.", "values": {"filled_shells": {"Au 5d": {"electrons_per_atom": 9.5, "centre_eV": -5.26, "lower_mark_eV": -6.3, "upper_mark_eV": -3.9}, "Ge 4s": {"electrons_per_atom": 1.7, "centre_eV": -8.19, "lower_mark_eV": -10.8, "upper_mark_eV": -2.2}, "Ge 4p": {"electrons_per_atom": 2.5, "centre_eV": -3.66, "lower_mark_eV": -7.9, "upper_mark_eV": -0.9}, "Te 5s": {"electrons_per_atom": 1.9, "centre_eV": -11.65, "lower_mark_eV": -12.9, "upper_mark_eV": -6.1}, "Te 5p": {"electrons_per_atom": 4.2, "centre_eV": -3.33, "lower_mark_eV": -6.7, "upper_mark_eV": -0.9}}, "states_at_the_fermi_level_per_eV_per_atom": 0.48, "mean_states_per_eV_per_atom_in_ranges_from_the_fermi_level": {"−1.5 to 0 eV": 0.39, "−0.3 to 0 eV": 0.49, "0 to 0.3 eV": 0.36, "0 to 1.5 eV": 0.38}, "shares_at_the_fermi_level_percent": {"Te 5p": 42, "Ge 4p": 25, "Au 5d": 15, "Ge 4s": 10, "Te 5s": 2, "the rest": 6}, "states_at_the_fermi_level_per_eV_per_atom_of_its_element": {"Au 5d": 0.22, "Ge 4s": 0.15, "Ge 4p": 0.35, "Te 5s": 0.028, "Te 5p": 0.6}}, "structure": {"cell": {"a": 6.517, "b": 6.644, "c": 6.53}, "sites": [["Au", "4a", 0.0171, 0.2225, 0], ["Ge", "4a", 0.1173, 0.1228, 0.3738], ["Te", "4a", 0.1194, 0.635, 0.1123]], "relaxed_in": "r²SCAN", "starting_structure": "a calculated one from the Alexandria database"}, "ground_state": {"method": "r²SCAN", "program": "our DFT code", "energy_above_hull_meV_per_atom": 44, "magnetic_order": "none"}, "notes_on_the_results": {"notes": ["Within 1.5 eV of the Fermi level the density of states, per eV and atom and averaged over about 0.1 eV, is highest (0.67) at the lower end of that range. Within 1.5 eV of the Fermi level it is lowest (0.14) at −0.85 eV.", "The remaining notes are on the crystal's structure and ground state.", "Another structure of this formula, one from Alexandria in space group Pmn2_1, lies 9 meV per atom below the crystal."]}, "run_times": {"this_property": ["Our DFT code, r²SCAN single point with density of states (12 atoms, 6×6×6 k-mesh, 10×10×10 k-mesh for the density of states): 83 s on 16 vCPUs (AMD EPYC)."]}}